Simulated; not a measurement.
{"formula": "Mn2GeC", "space_group": "P6_3/mmc", "property": "magnetocrystalline anisotropy and orbital moments", "method": {"name": "r²SCAN with spin–orbit coupling, in the projected form, by second variation, summed by tetrahedra", "program": "dft", "known_error": "On 20 ferromagnetic metals in our tests, given their measured structures and orders, it had the measured easy direction for 16 and the anisotropy constant within a factor of two for 10, but another order can reverse its sign. r²SCAN has no unique form for spins that can tilt. On 60 random magnets with small cells, in the DFT code but with smearing, older PAW data and coarser k-meshes, the spin–orbit part in its multicollinear form, which we trust less, differed from the projected form's by a median of 21%, and had the other sign for 6. In the projected form, second variation came within 10% of self-consistent runs for 56 of the 58 of those that had both."}, "notes": ["In the calculated order, spins are opposed in all of the Mn–Mn pairs at 2.68 Å and in none at 2.96 Å. The real crystal's pattern can be another.", "The anisotropy is for 0 K, and includes the dipolar energy. We haven't tested the orbital moments against measurements.", "The remaining notes are on the crystal's structure and ground state.", "r²SCAN can give a metal moments that are too large, or that the real one lacks, and can choose the wrong order."], "caution": "Some of these results are doubtful; see the notes after them.", "values": {"anisotropy_constant_MJ_per_m3": -0.57, "anisotropy_energy_meV_per_magnetic_atom": -0.079, "easy_plane_at_right_angles_to": "c", "direction_is_clear_of_the_k_point_error": true, "orbital_moments_μB": {"spins along c": {"Mn": 0.005}, "spins along a": {"Mn": 0.012}}}, "structure": {"cell": {"a": 2.958, "c": 11.844}, "sites": [["Mn", "4f", "1/3", "2/3", 0.5872], ["Ge", "2c", "1/3", "2/3", 0.25], ["C", "2a", 0, 0, 0]], "relaxed_in": "r²SCAN", "starting_structure": "a calculated one, made by putting other elements into a structure from the Materials Project or the Crystallography Open Database and relaxing it with the learned potential PET-OMat"}, "ground_state": {"method": "r²SCAN", "program": "dft", "energy_above_hull_meV_per_atom": 69, "magnetic_order": "antiferromagnetic"}, "notes_on_the_results": {"notes": ["Spin–orbit coupling is added to the collinear state by second variation. In r²SCAN the spin moments within atomic spheres are Mn ±2.10 μB.", "The spins lie in the plane at right angles to c. Along c they cost 0.079 meV per magnetic atom more, so K = −0.57 MJ/m³, to within about 0.02 from the k-points and how they are summed.", "In meV per magnetic atom, the energy along a less that along c is made of +0.002 from spin–orbit coupling in second variation with smearing, +0.001 from removing the smearing and −0.083 from the dipolar fields between the atoms (without a sample's shape). Half the change in each element's spin–orbit energy is Mn −0.021, Ge +0.021, C +0.000. That splits what two elements cause together equally between them, and would add up to the first part if second order were exact.", "Orbital moments are means over a site's atoms, projected on orthogonalised (Löwdin) atomic orbitals, in second variation, and positive where parallel to the atom's spin.", "The elements' parts nearly cancel, so second variation may be far off a self-consistent result.", "The dipolar part is summed over the spin density of the run without spin–orbit coupling. It leaves out each atom's field on itself, taking an atom to be all the points that lie nearest to it. With touching spheres as the atoms, it would be −0.082 meV per magnetic atom, in place of −0.083.", "In its projected form, r²SCAN sees the spin density only along the direction that is being tested, so a tilt of the spins away from that direction has no exchange field.", "By the DFT code's own check, second variation's spin–orbit part may be off even in sign, through terms of higher order in the coupling or too coarse a k-mesh.", "The finest k-mesh has 5,408 points. The directions' energies are summed on it by tetrahedra, which have no smearing but converge more slowly with the k-mesh. The density, the spin and orbital moments and the elements' shares have a Gaussian smearing of 0.1 eV. The PAW data and the cutoff, of 528 eV, are the defaults of the DFT code."]}, "run_times": {"this_property": ["r²SCAN single point (8 atoms, 676 k-points, spin-polarised): 46 s on 4 vCPUs (Intel Xeon).", "NumPy and SciPy, dipolar sum over the spin density: 12 s on 4 vCPUs (Intel Xeon).", "r²SCAN single point with force-theorem magnetic anisotropy, continued from the converged state (8 atoms, 676 k-points, 5,408-point k-mesh for the non-self-consistent bands, spin-polarised): 7.0 min on 4 vCPUs (Intel Xeon).", "Together these used 32 vCPU-minutes."]}}